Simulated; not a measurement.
{"film": "amorphous In–Ga–Zn oxide (In:Ga:Zn = 3:1:2)", "defect": "two H in an oxygen vacancy", "series": "Pairs of H in oxygen vacancies in amorphous In–Ga–Zn oxide (In:Ga:Zn = 3:1:2), from site to site", "method": "Plane-wave PAW DFT in our DFT code, at the one k-point (¼, ¼, ¼) and at the film's own fixed lattice. r²SCAN found the structures, with the middle of a smooth cutoff at 330 eV in the searches and then at 540 eV. HSE06, DD-PBE0 and HISS are single points at those structures, at 510 eV. DD-PBE0 has 1/ε∞ = 0.26 of exact exchange, by the film's calculated ε∞, and HISS is a double range-separated hybrid. An even number of electrons was relaxed without spin, and then tested for a lower magnetic state in r²SCAN, but in the hybrids only at saddles with a narrow gap. \"HSE06, relaxed\" is no single point, but has each structure converged again in HSE06. At each charge DFT relaxed starting structures about the site, and for a full shell that stayed there a learned potential proposed more. The lowest form at the site was taken, which needn't be the lowest in the cell. Where hops were searched, it then settled, step by step, into any lower minimum that it reaches with its electrons kept, either over less than 0.2 eV or, if that minimum is no hop away, by a way no higher than its lowest hop. Values are for the settled form unless they say otherwise. At charge 0 only forms with both H on metals were searched, and others may lie lower. At +2, which was searched less widely, the pair is H₂, or one H on metal with a hydroxyl near it. A formation energy has the Fermi level at the conduction edge, counts O from ½O₂ and H from ½H₂ at rest, and has Kumagai and Oba's correction for a charge's images. A level (q/q′) is the Fermi level at which those charges tie. Levels are counted from the same method's conduction edge in the perfect cell, with its atoms at rest, so a negative one is in the gap and a positive one in the band. That edge is at Γ, from a 2×2×2 mesh. Electrons that spread over more than a quarter of the atoms are the band's, and give no value. Atoms' shares and charges, lengths and harmonic wavenumbers are r²SCAN's. A free energy adds the ideal gas and three modes for each atom that comes or goes, and no other change in the film's vibrations or edges. To see whether the glass itself had relaxed, each full shell's form was undone, with any missing O put back in the best of up to 25 holes. A form one hop away wasn't, and may include such a gain. It's the end of one of the lowest few hops, and others may end lower. In, Ga and Zn count as bonded to O within 2.65, 2.35 and 2.5 Å, and to H within 2.45, 2.2 and 2.25. A bond to O is broken or made if it passes that by 0.15 Å on both sides. Coordinates are in Å from the O, the vacant site, the H or the middle of two H.", "film's_making": "The film is modelled by 7 cubic, periodic and stoichiometric cells of 168 atoms, with no surface and no hydrogen of their own. A learned potential cooled each from a melt, at 10 K/ps from 1,900 to 700 K, at no pressure. 1 more of this film's cells was dropped for beginning to crystallise. r²SCAN relaxed the cells to zero pressure, though a cube keeps a shear stress of about 1 GPa, and aged them: it put a vacancy (neutral, and +2) or a proton at each O, or a hydride beside each metal atom, relaxed, undid that and relaxed again, and kept any form that was over 0.04 eV lower with no O–O or metal–metal bond. A wider search can still find lower ones. A sputtered or ALD film isn't made so, and its structure may differ.", "known_errors": "At 34 sites r²SCAN's search was repeated with twice the effort and another seed. Of their 60 forms, 49 kept their energy within 0.05 eV. Seven came out lower, by up to 0.4 eV (about 30% of r²SCAN's gap), and four higher, by up to 0.75. Forms in five compositions were relaxed again in cells eight times as large, in r²SCAN at the lower cutoff and with no new search. Some bare vacancies then gave their electrons to the band, and fell by 0.4 to 1.5 eV (30% of r²SCAN's gap or more), so the small cell can hold forms that a film wouldn't. They were all three neutral ones whose filled level lay within 0.3 eV of the conduction edge, three of 13 from there to 0.7, and seven of nine at +1 within 0.6, but none of 13 deeper forms. With electrons kept at the defect, 39 levels moved by 0.05 eV (root mean square; 4% of that gap), and 81 formation energies by 0.06, but 20 others, in which more than five atoms move over 0.5 Å, by 0.18 (15%). At the same structures, 16 r²SCAN levels differed in VASP by 0.04 eV, and 40 formation energies by 0.07 (root mean squares; 3 and 5% of the gap). From each method's conduction edge, 29 levels lay on average 0.57 eV higher in r²SCAN than in the RPA with G₀W₀'s edge, and 0.40 higher in HSE06 (19 and 14% of G₀W₀'s gap). DD-PBE0's and HISS's differed from the RPA's by 2 and 5% of it (root mean squares), though their gaps are 17% wider.", "lab_check": "We found no measured thermodynamic level or formation energy of this defect in an amorphous film, so those and their trends with composition are unchecked. HSE06's gap of amorphous InGaZnO₄ is 21% under measured ones, and DD-PBE0's and HISS's are 8 to 9% over.", "cell": {"atoms": "In36 Ga12 Zn24 O96", "side_Å": 12.87, "film's_density_g/cm³": 6.19}, "site": "cell 2, site 145 (In2Ga), an O that was chosen at random, apart from its cell's others", "that_O_in_the_perfect_film": {"its_metals_(and_how_many_O_each_has)": "Ga at 1.90 Å (5 O), In at 2.04 Å (5 O), In at 2.20 Å (6 O)", "Bader_charge_e": -1.31, "electron's_potential_energy_over_the_mean_at_O_eV": 0.29, "atoms_within_3.5_Å_xyz": "O 0.00 0.00 0.00; Ga -0.29 1.78 -0.57; In -0.59 -1.65 -1.05; In 1.25 0.21 1.80; O 0.60 2.28 1.18; O -1.94 2.19 0.48; O 1.39 2.36 -1.35; O 3.05 -0.13 0.48; O -1.41 1.92 -2.11; O -0.52 0.67 3.09; O 1.35 -2.34 -1.74; O -0.46 -0.64 -3.15; Ga -1.10 2.19 2.14; O -0.66 -3.17 0.53; O 1.53 -1.75 2.57; O -2.55 -1.45 -1.87; Zn 3.08 1.41 -0.85"}, "cell's_gap_eV": {"r²SCAN": 1.08, "HSE06": 2.16, "DD-PBE0": 2.94, "HISS": 3.06, "HSE06, relaxed": 2.2}, "calculated_static_permittivity_in_the_correction": 13.9, "charges": [{"charge": "+2", "starting_structures": "31", "hydrogen_is": "one H on metal and a hydroxyl", "hydrogen": [{"nearest_O_Å": 2.505, "its_metals": "In at 1.76 Å (3 O), In at 2.29 Å (5 O)", "other_H_Å": 3.129, "Bader_charge_e": -0.41}, {"nearest_O_Å": 0.988, "next_O_Å": 1.65, "between_those_O_Å": 2.54, "nearest_O's_metals": "Ga at 1.92 Å (5 O), Zn at 1.94 Å (5 O)", "other_H_Å": 3.129, "Bader_charge_e": 0.62}], "from_the_chosen_site_Å": 1.35, "film's_change": {"furthest_move": "In by 0.61 Å", "move_over_0.5_Å": "1 In, 1 Zn, 1 Ga and 1 O", "bonds_broken": "2 In–O, 1 Ga–O and 1 Zn–O", "bonds_made": "2 Ga–O and 2 Zn–O"}, "atoms_within_3.5_Å_xyz": "In 0.20 -1.45 0.51; H 0.49 -0.02 1.48; H -0.49 0.02 -1.48; O -1.43 -1.12 -0.75; O 0.13 0.24 -2.22; O 1.94 -1.80 -0.66; O -0.83 2.52 -1.05; Ga 0.29 2.81 0.41; Zn 2.04 -0.11 -2.23; O 1.09 2.34 2.08; Ga 0.14 2.13 -2.56; O -1.37 2.83 1.52", "H's_wavenumbers_cm⁻¹": [3201, 1707, 1067, 948, 533, 494], "formation_energy_eV": {"r²SCAN": 1.64, "HSE06": 1.57, "DD-PBE0": 2.24, "HISS": 2.35, "HSE06, relaxed": 1.65}, "of_which_the_images'_correction_in_r²SCAN_eV": 0.41, "to_add_for_a_free_energy_eV": {"for its H, against 0.05 bar of H₂": {"100 °C": 0.72}, "note": "Those two gases can't be in equilibrium together. In H₂, water sets a far lower potential for O, which wasn't calculated."}}, {"charge": "+1", "starting_structures": "2, of which 1 trapped their charge elsewhere in the film and 1 gave electrons to the conduction band", "no_form": "r²SCAN found none here, and the hybrids weren't tried."}, {"charge": "0", "starting_structures": "39", "hydrogen_is": "two H on metals", "hydrogen": [{"nearest_O_Å": 2.675, "its_metals": "In at 1.80 Å (3 O), In at 2.10 Å (5 O)", "other_H_Å": 2.509, "Bader_charge_e": -0.44}, {"nearest_O_Å": 2.558, "its_metals": "Ga at 1.71 Å (5 O), In at 2.18 Å (3 O)", "other_H_Å": 2.509, "Bader_charge_e": -0.5}], "from_the_chosen_site_Å": 0.31, "film's_change": {"furthest_move": "O by 1.04 Å", "move_over_0.5_Å": "4 O, 1 Ga, 2 In and 1 Zn", "bonds_broken": "4 In–O, 2 Ga–O and 1 Zn–O", "bonds_made": "1 In–O, 4 Ga–O and 1 Zn–O"}, "atoms_within_3.5_Å_xyz": "H -0.14 -0.56 1.11; H 0.14 0.56 -1.11; In -0.34 -1.45 -0.44; Ga -0.08 2.22 -0.74; O 0.72 2.10 1.08; In 1.46 0.36 2.12; O 1.41 -2.03 -1.53; O -1.94 -1.33 -1.71; O -1.79 2.46 0.47; O 3.13 0.03 0.61; Ga -0.88 2.33 2.08; Zn 1.45 -0.42 -2.96; O -0.48 -3.23 0.77; O -0.38 0.97 3.29; O 1.75 2.68 -1.37", "H's_wavenumbers_cm⁻¹": [1598, 1351, 884, 749, 635, 561], "formation_energy_eV": {"r²SCAN": 3.5, "HSE06": 3.33, "DD-PBE0": 3.34, "HISS": 3.58, "HSE06, relaxed": 3.37}, "to_add_for_a_free_energy_eV": {"note": "Those two gases can't be in equilibrium together. In H₂, water sets a far lower potential for O, which wasn't calculated."}}], "level_(+2/0)_from_the_conduction_edge_eV": {"r²SCAN": 0.93, "HSE06": 0.88, "DD-PBE0": 0.55, "HISS": 0.61, "HSE06, relaxed": 0.86}, "stable_charge_at_the_conduction_edge,_before_any_hop": {"r²SCAN": "+2", "HSE06": "+2", "DD-PBE0": "+2", "HISS": "+2", "HSE06, relaxed": "+2"}, "those_methods_agree_on_it": true, "formation_energy_of_this_site's_vacancy_with_no_H,_before_any_settling_elsewhere,_by_charge_eV": {"+2": {"r²SCAN": 2.43, "HSE06": 2.51, "DD-PBE0": 3.21, "HISS": 3.55, "HSE06, relaxed": 2.58}, "0": {"r²SCAN": 3.31, "HSE06": 2.99, "DD-PBE0": 3.02, "HISS": 3.32, "HSE06, relaxed": 3.01}}, "energy_of_filling_it_from_H₂,_for_each_H,_with_electrons_at_the_conduction_edge_eV": {"from charge 0 to 0": {"r²SCAN": 0.09, "HSE06": 0.17, "DD-PBE0": 0.16, "HISS": 0.13, "HSE06, relaxed": 0.18}, "from charge +2 to 0": {"r²SCAN": 0.53, "HSE06": 0.41, "DD-PBE0": 0.07, "HISS": 0.01, "HSE06, relaxed": 0.39}}, "notes": ["At charge 0, the film doesn't go back once the defect is undone, but in r²SCAN stays 0.11 eV over where it began."], "note_on_the_runs": "A run of rough relaxations has up to four, with the time of all and the steps of the longest.", "run_times": ["rough r²SCAN relaxations of a search, in our DFT code, 42 runs (168 to 169 atoms): 39 to 749 s each on 8 vCPUs (AMD EPYC).", "relaxations with a learned potential, and not DFT, 2 runs (169 atoms): 4 to 5 s each on one shared H100.", "r²SCAN relaxation and single point, in our DFT code, 4 runs (168 to 169 atoms): 182 to 261 s each on 8 vCPUs (AMD EPYC).", "single points in HSE06, DD-PBE0, HISS, with the search for lower states, in our DFT code, 3 runs (168 to 169 atoms): 46 to 58 s each on one H200.", "HSE06 relaxation and single point, in our DFT code, 3 runs (168 to 169 atoms): 25 to 34 s each on one H200.", "r²SCAN force constants by finite differences, in our DFT code, 3 runs (168 to 169 atoms): 279 to 739 s each on 8 vCPUs (AMD EPYC).", "the molecule O₂ in each method, in our DFT code (2 atoms): 46 s on one H200.", "the molecule H₂ in each method, in our DFT code (2 atoms): 46 s on one H200.", "single points in r²SCAN, HSE06, DD-PBE0, HISS, with the search for lower states, in our DFT code (168 atoms): 122 s on one H200.", "single points in HSE06, with the search for lower states, in our DFT code (168 atoms): 47 s on one H200."]}